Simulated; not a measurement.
{"formula": "Tb", "space_group": "Im-3m", "property": "optical response and colour of a metal", "method": {"name": "r²SCAN", "program": "our DFT code", "known_error": "In our tests on 21 metals, its reflectance near 633 nm missed the measured one by 4 percentage points in the median, but by 19 to 28 in copper, TiN and AuAl₂, and in an earlier test by 38 in VN."}, "notes": ["The spectrum is that of independent particles, without local fields or spin–orbit coupling. The free electrons' damping isn't calculated, but taken as 0.1 eV. The transitions between bands are smeared by 0.1 eV, and their lifetimes, which would smooth peaks and dips, are left out.", "A reflectance is a flat surface's at normal incidence, and the colour is that of its mirror reflection in daylight. They and ε are means over polarisations. The film is free-standing and has that mean ε, and the sunlight is AM1.5G. The sphere is far smaller than the wavelength, and a value for a range is a mean over photon energy. The dip is the lowest clear local minimum from 390 to 750 nm, and its place is only rough.", "The 4f electrons of Tb are held in the core, so every transition from or to them is missing.", "The lowest plasmon is taken as the first energy at which ε₁ rises through zero with an ε₂ under 2, or under 5 if that zero is sharp. The strongest peak of energy loss can lie far higher. Over 8 eV ε₁ often grazes zero, so the plasmon can be many eV wide, and another zero could have counted. Its energy hasn't been tested against measurement.", "The remaining notes are on the crystal's structure and ground state.", "Tb is calculated as trivalent, with its 4f electrons held in the core, so their moment and levels are left out. Its PAW file is pslibrary's, regenerated with an added f projector that was set by agreement with VASP."], "caution": "The crystal's structure or ground state is in some doubt; see the notes after the results.", "values": {"unscreened_plasma_energy_of_free_electrons_eV": 4.76, "lowest_plasmon_eV": 12.61, "interband_onset_eV": null, "reflectance_percent": {"450 nm": 50, "550 nm": 47, "633 nm": 46, "650 nm": 46}, "permittivity_at_633_nm": {"ε1": 0.87, "ε2": 13}, "dip_in_reflectance": {"wavelength_nm": 670, "reflectance_percent": 46}, "interband_ε2": {"0.5 eV": 33, "0.75 eV": 14, "1 eV": 14, "1.25 eV": 12, "1.5 eV": 12, "2 eV": 13, "3 eV": 12, "5 eV": 5.6}, "colour_CIELAB": {"L*": 74, "a*": 1, "b*": -3, "C*": 3}, "sunlight_absorbed_by_an_opaque_piece_percent": 44, "daylight_through_a_10_nm_film_percent": 32, "absorption_of_a_small_sphere_in_water_um2_per_um3": {"400 to 700 nm": 19, "700 to 1350 nm": 9.8}, "mean_interband_ε2_from_800_to_2500_nm": 14}, "structure": {"cell": {"a": 4.019}, "sites": [["Tb", "2a", 0, 0, 0]], "relaxed_in": "r²SCAN", "starting_structure": "a calculated one from the Materials Project"}, "ground_state": {"method": "r²SCAN", "program": "our DFT code", "energy_above_hull_meV_per_atom": 123, "magnetic_order_without_4f_moments": "none"}, "notes_on_the_results": {"notes": ["The mean ε₁ first rises through zero at 1.71 eV, but with an ε₂ of 13 that is too damped to count as a plasmon. The lowest zero that is sharp, or has little loss, is the plasmon at 12.61 eV.", "Up to 8 eV, the mean ε₂ of the transitions between bands has a local peak of 3.9 at 6.1 eV. It is already over 1 at 0.3 eV, the lowest energy that is looked at, so no onset is given. A clear window, in which it stays under 1 just above the plasmon, is looked for only where the plasmon lies under 5 eV.", "The absorption of a small sphere of it in water has no strong, clear peak between 0.5 and 5 eV, but rises to 95 μm² per μm³ by 5 eV. The sphere's plasmon needs ε₁ near −3.5 and a small ε₂.", "The remaining notes are on the crystal's structure and ground state.", "The crystal lies 123 meV per atom above another structure of this formula, one from the Materials Project in space group P6_3/mmc."]}, "run_times": {"this_property": ["Our DFT code, r²SCAN single point with independent-particle optics (1 atom, 13×13×13 k-mesh, 15 empty bands, k·p interpolation between the k-points): 13 s on 4 vCPUs (Intel Xeon)."]}}